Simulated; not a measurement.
{"material": "amorphous Hf₉₃Pb₇ oxide", "nominal_atomic_percent": {"Hf": 31.74, "O": 65.87, "Pb": 2.39}, "how_its_cells_were_made": "The learned potential PET-MAD-S 1.6 cooled 6 melts of about 100 atoms (starting temperature 4300 to 4500 K) at 96 to 99 K/ps, with its pressure corrected to DFT's, to 45% of their starting temperature, and then to 300 K in a few ps. VASP, in r²SCAN+rVV10 without spin, then relaxed each glass's atoms and volume at 0 K. Springs kept the hot anions from pairing. So fast a quench leaves more disorder than a real glass has, and the composition may really crystallise or unmix.", "cell": "Number 4 of 6. One cell's values scatter about the glass's.", "atoms_in_the_cell": {"Hf": 32, "O": 66, "Pb": 2}, "structure": {"method": "A learned potential's quench, last relaxed in r²SCAN+rVV10 by our DFT code.", "cubic_cell_side_angstrom": 10.886, "positions_angstrom": {"Hf": [[0.81, 10.22, 5.66], [10.03, 3.69, 1.07], [2.18, 10.49, 8.79], [6.78, 2.69, 10.68], [6.06, 5.32, 8.68], [0.53, 7.85, 7.97], [4.8, 4.71, 1.41], [4.52, 0.04, 5.84], [0.05, 5.08, 6.4], [0.78, 0.65, 0.81], [8.33, 10.17, 0.81], [4.66, 7.01, 4.21], [6.95, 1.63, 2.9], [1.92, 4.75, 3.35], [2.66, 5.08, 8.61], [10.65, 7.81, 0.31], [2.07, 2.21, 5.62], [9.14, 5.49, 9.5], [4.37, 8.0, 7.57], [9.45, 0.06, 8.35], [10.21, 2.5, 3.88], [4.5, 2.34, 8.47], [3.12, 7.54, 10.78], [4.59, 10.58, 0.1], [8.13, 10.27, 4.98], [0.6, 2.54, 8.74], [2.4, 8.9, 2.89], [5.63, 9.68, 2.81], [6.8, 7.26, 0.91], [7.81, 6.77, 6.27], [4.95, 4.02, 5.46], [7.32, 4.81, 3.56]], "O": [[7.78, 1.29, 0.95], [0.48, 2.74, 10.76], [3.94, 9.07, 9.58], [4.17, 9.12, 4.13], [4.01, 6.84, 6.04], [5.27, 4.21, 10.34], [7.42, 8.46, 5.37], [8.18, 0.17, 6.81], [3.91, 9.1, 1.44], [1.52, 7.81, 1.36], [1.45, 1.03, 7.43], [9.95, 9.63, 4.75], [3.9, 0.46, 8.02], [3.11, 4.02, 4.91], [1.29, 8.61, 9.75], [6.37, 3.05, 4.35], [6.49, 3.06, 8.58], [2.97, 4.25, 1.73], [5.32, 9.49, 6.8], [0.04, 4.44, 2.65], [8.52, 1.34, 4.25], [5.22, 0.54, 1.88], [9.78, 3.73, 5.49], [0.36, 0.45, 9.56], [10.66, 9.63, 7.38], [4.14, 6.47, 9.01], [2.01, 5.96, 10.23], [1.38, 2.79, 3.86], [9.95, 7.41, 9.33], [10.13, 5.75, 0.43], [7.64, 10.27, 2.81], [2.67, 0.27, 5.18], [1.39, 8.67, 4.57], [9.91, 6.87, 6.75], [10.67, 4.52, 8.58], [6.0, 0.23, 4.45], [1.43, 3.61, 6.98], [8.69, 8.07, 1.0], [6.01, 3.06, 1.66], [1.58, 6.26, 7.42], [2.69, 0.34, 10.69], [10.43, 1.75, 1.97], [4.5, 4.36, 7.53], [6.36, 9.35, 0.64], [7.04, 5.5, 1.75], [6.38, 5.51, 5.48], [3.0, 6.73, 3.25], [7.97, 5.18, 7.8], [10.37, 9.92, 0.77], [0.81, 5.81, 4.76], [4.43, 2.13, 6.26], [8.51, 3.78, 10.52], [1.65, 10.63, 2.33], [6.13, 7.72, 2.88], [5.37, 1.32, 10.07], [4.75, 6.64, 0.71], [6.24, 7.1, 7.63], [2.29, 9.02, 7.31], [7.24, 6.29, 10.06], [0.19, 1.21, 5.25], [8.27, 10.38, 9.74], [5.12, 5.1, 3.47], [8.6, 6.06, 4.45], [9.59, 2.04, 8.23], [8.52, 3.38, 2.72], [2.74, 3.06, 9.13]], "Pb": [[8.01, 2.64, 6.67], [10.32, 7.39, 3.73]]}}, "density": {"method": "The volume that VASP's r²SCAN+rVV10 gave after the learned potential's quench.", "known_error": "It was 4% from the measured density (root mean square) in 45 oxide glasses and dense films.", "g_per_cm3": 9.25}, "thermal_conductivity": {"method": "Calculated by the harmonic theory of Allen and Feldman, in r²SCAN+rVV10 without spin, by our plane-wave PAW DFT code. That relaxed the cell's atoms again at its volume, to 0.003 eV/Å, and found its force constants by perturbation theory, at 500 eV and Γ. They were interpolated to 4×4×4 wavevectors, with the long-ranged forces of the Born charges. A mode's diffusivity sums its couplings to the others by the heat flux, and we gave that sum's delta function a Gaussian's standard deviation of 1.1 meV, which is four spacings of the lower half of the modes. The modes have Bose–Einstein statistics, and the structure is frozen at every temperature. Anharmonicity, the long free paths of sound waves, any electrons' heat and a film's interfaces are left out.", "known_error": "It usually reads low, and it failed its check on films. For about 55 bulk oxide glasses at room temperature, it gave a median 0.8 of the measured value, and 0.65 to 1.1 for eight in ten. About a quarter of those were measured as diffusivities, which we multiplied by our own heat capacities. For 19 oxide and nitride films the median was 0.8 too, but that range was 0.5 to 1.6, and it predicted the changes between one laboratory's films no better than assuming none. In–Zn and In–Ga–Zn oxides read 0.45 to 0.75, and no oxide of Hf or Zr could be checked. Other temperatures are nearly unchecked, and the cold values can be much lower still, as Si₃N₄'s was at 100 K.", "at_300_k_w_per_m_k": 0.774, "along_x_y_and_z_at_300_k_w_per_m_k": [0.757, 0.798, 0.765], "by_temperature_w_per_m_k": {"100 K": 0.385, "150 K": 0.527, "200 K": 0.636, "250 K": 0.716, "300 K": 0.774, "400 K": 0.846, "500 K": 0.886, "600 K": 0.91}}, "dielectric_response": {"method": "Perturbation theory in r²SCAN+rVV10 by our DFT code, on a shifted 2×2×2 mesh, with the ions' part from the harmonic modes at Γ. One soft mode can dominate that part in a cell.", "known_error": "These weren't themselves checked against measurements. In 356 oxide cells both constants were a median 2% above those of a method in VASP, whose static constant erred by about 25% against measured oxides. That one was 1.6 to 1.8 times too high for five of nine films with much La or Zr, and only 0.4 to 0.6 of the four highest measured constants, those of Nb₂O₅, SrTa₂O₆, LaLuO₃ and a bismuth borate.", "electronic_dielectric_constant": 4.35, "static_dielectric_constant": 19.3, "mean_born_charges_e": {"Hf": 4.98, "O": -2.51, "Pb": 3.27}}, "run_times": ["r²SCAN+rVV10 relaxation, perturbation theory with a field and Allen–Feldman sums in our DFT code (100 atoms): 990 s on 16 vCPUs (AMD EPYC)."]}